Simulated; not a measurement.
{"material": "amorphous Sn₄₄In₃₆W₂₀ oxide", "nominal_atomic_percent": {"In": 11.92, "O": 66.89, "Sn": 14.57, "W": 6.62}, "how_its_cells_were_made": "The learned potential PET-MAD-S 1.6 cooled 6 melts of about 101 atoms (starting temperature 3500 to 4000 K) at 76 to 240 K/ps, with its pressure corrected to DFT's, to 45% of their starting temperature, and then to 300 K in a few ps. VASP, in r²SCAN+rVV10 without spin, then relaxed each glass's atoms and volume at 0 K. Springs kept the hot anions from pairing. So fast a quench leaves more disorder than a real glass has, and the composition may really crystallise or unmix.", "cell": "Number 4 of 6. One cell's values scatter about the glass's.", "atoms_in_the_cell": {"In": 12, "O": 69, "Sn": 15, "W": 7}, "structure": {"method": "A learned potential's quench, last relaxed in r²SCAN+rVV10 by our DFT code.", "cubic_cell_side_angstrom": 11.121, "positions_angstrom": {"In": [[4.13, 10.7, 8.45], [8.7, 8.64, 5.23], [10.15, 1.11, 0.58], [1.37, 6.77, 4.16], [4.96, 4.65, 5.2], [0.24, 2.59, 6.96], [3.56, 8.13, 5.93], [8.37, 3.96, 0.98], [3.82, 1.22, 5.18], [7.83, 9.38, 1.79], [5.38, 2.55, 7.63], [0.77, 1.7, 3.95]], "O": [[5.49, 6.8, 5.75], [1.28, 7.84, 0.12], [1.6, 3.38, 3.36], [6.22, 3.64, 9.17], [0.96, 4.43, 6.72], [9.41, 3.58, 7.52], [5.23, 0.59, 6.72], [8.87, 4.81, 10.21], [7.6, 1.73, 7.6], [6.17, 11.06, 9.13], [4.61, 5.92, 8.13], [4.75, 0.27, 3.47], [3.95, 6.62, 10.9], [4.91, 2.69, 4.01], [8.5, 10.68, 5.77], [1.04, 2.62, 8.98], [6.72, 5.63, 10.96], [7.07, 3.17, 2.38], [7.84, 6.72, 4.51], [2.86, 6.1, 5.62], [5.48, 7.39, 1.73], [9.05, 4.3, 4.58], [0.4, 9.47, 9.54], [5.29, 5.5, 3.39], [2.1, 3.11, 0.47], [6.31, 7.84, 9.7], [3.82, 3.5, 6.52], [2.2, 10.57, 7.69], [7.32, 1.75, 4.61], [9.42, 9.6, 3.26], [8.06, 2.19, 10.73], [7.21, 8.82, 6.8], [5.61, 1.4, 1.11], [8.59, 5.73, 2.12], [1.61, 6.47, 8.63], [0.12, 10.74, 4.75], [8.27, 7.84, 0.33], [1.48, 8.46, 5.9], [4.1, 8.24, 3.92], [10.35, 3.18, 1.21], [11.06, 5.59, 3.05], [8.6, 10.82, 0.41], [10.35, 0.9, 9.64], [0.55, 5.25, 11.05], [3.96, 1.66, 9.04], [10.31, 0.92, 2.72], [1.79, 1.37, 5.79], [3.38, 9.42, 1.24], [2.37, 5.76, 2.31], [7.69, 6.41, 8.3], [8.64, 10.13, 8.65], [4.66, 4.14, 0.62], [7.02, 9.0, 3.69], [7.42, 0.38, 2.66], [10.26, 7.23, 4.68], [6.57, 3.93, 6.34], [0.21, 10.36, 0.86], [11.04, 0.55, 7.27], [1.87, 0.19, 2.81], [9.96, 7.04, 9.66], [4.63, 8.86, 7.48], [3.18, 4.09, 9.25], [1.52, 8.58, 3.12], [10.72, 9.39, 7.04], [2.95, 10.31, 5.2], [9.96, 2.0, 5.24], [3.52, 9.34, 9.89], [6.11, 9.87, 0.63], [2.13, 0.64, 10.53]], "Sn": [[0.96, 4.27, 1.75], [8.9, 0.53, 4.1], [4.86, 8.44, 0.04], [4.89, 5.02, 9.97], [4.23, 5.73, 1.68], [6.86, 0.44, 10.94], [2.67, 5.04, 7.42], [8.19, 3.28, 9.04], [5.93, 7.38, 3.79], [0.22, 10.03, 2.81], [8.25, 2.98, 5.92], [1.88, 9.81, 11.01], [3.32, 9.93, 3.16], [6.02, 7.41, 7.65], [7.16, 10.81, 7.31]], "W": [[9.3, 5.83, 3.75], [10.38, 10.52, 8.61], [1.17, 10.27, 6.25], [7.96, 6.67, 10.12], [6.09, 1.72, 2.86], [2.44, 2.36, 9.99], [0.57, 6.71, 10.07]]}}, "density": {"method": "The volume that VASP's r²SCAN+rVV10 gave after the learned potential's quench.", "known_error": "It was 4% from the measured density (root mean square) in 45 oxide glasses and dense films.", "g_per_cm3": 6.7}, "thermal_conductivity": {"method": "Calculated by the harmonic theory of Allen and Feldman, in r²SCAN+rVV10 without spin, by our plane-wave PAW DFT code. That relaxed the cell's atoms again at its volume, to 0.003 eV/Å, and found its force constants by perturbation theory, at 500 eV and Γ. They were interpolated to 4×4×4 wavevectors, with the long-ranged forces of the Born charges. A mode's diffusivity sums its couplings to the others by the heat flux, and we gave that sum's delta function a Gaussian's standard deviation of 1 meV, which is four spacings of the lower half of the modes. The modes have Bose–Einstein statistics, and the structure is frozen at every temperature. Anharmonicity, the long free paths of sound waves, any electrons' heat and a film's interfaces are left out.", "known_error": "It usually reads low, and it failed its check on films. For about 55 bulk oxide glasses at room temperature, it gave a median 0.8 of the measured value, and 0.65 to 1.1 for eight in ten. About a quarter of those were measured as diffusivities, which we multiplied by our own heat capacities. For 19 oxide and nitride films the median was 0.8 too, but that range was 0.5 to 1.6, and it predicted the changes between one laboratory's films no better than assuming none. In–Zn and In–Ga–Zn oxides read 0.45 to 0.75, and no oxide of Hf or Zr could be checked. Other temperatures are nearly unchecked, and the cold values can be much lower still, as Si₃N₄'s was at 100 K.", "at_300_k_w_per_m_k": 0.672, "along_x_y_and_z_at_300_k_w_per_m_k": [0.654, 0.666, 0.695], "by_temperature_w_per_m_k": {"100 K": 0.364, "150 K": 0.483, "200 K": 0.568, "250 K": 0.628, "300 K": 0.672, "400 K": 0.727, "500 K": 0.758, "600 K": 0.777}}, "dielectric_response": {"method": "Perturbation theory in r²SCAN+rVV10 by our DFT code, on a shifted 2×2×2 mesh, with the ions' part from the harmonic modes at Γ. One soft mode can dominate that part in a cell.", "known_error": "These weren't themselves checked against measurements. In 356 oxide cells both constants were a median 2% above those of a method in VASP, whose static constant erred by about 25% against measured oxides. That one was 1.6 to 1.8 times too high for five of nine films with much La or Zr, and only 0.4 to 0.6 of the four highest measured constants, those of Nb₂O₅, SrTa₂O₆, LaLuO₃ and a bismuth borate.", "electronic_dielectric_constant": 4.23, "static_dielectric_constant": 14.2, "mean_born_charges_e": {"In": 3.46, "O": -2.1, "Sn": 4.26, "W": 5.6}}, "notes_on_the_results": {"remarks": ["1 of the 6 melts showed Bragg peaks at first, and ended amorphous only when cooled again, faster."]}, "run_times": ["r²SCAN+rVV10 relaxation, perturbation theory with a field and Allen–Feldman sums in our DFT code (103 atoms): 770 s on 16 vCPUs (AMD EPYC)."]}